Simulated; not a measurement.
{"title": "HCl breaking the Si–Si chain bond of (*Si)(*SiH)₂SiBr, on Si(110), with one H on each top Si atom", "sort": "cleavage of a chain bond", "process": "chemical etching, by neutral molecules or atoms in a vacuum, with no ions, light or solvent", "equation": "(*Si)(*SiH)₂SiBr + HCl(g) → (*Si)(*SiH)SiBrCl + *SiH₂", "notation": "A star marks an atom that is bound to the rest of the solid, a dot a dangling bond, and (g) one molecule or atom in the gas.", "surface": "Si(110), with one H on each top Si atom. On the reacting Si atom, Br took the place of H.", "molecules": ["HCl, hydrogen chloride"], "series": [{"series": "A molecule breaks one of a surface atom's bonds (the proton's relay: none; the surface: Si(110), with one H on each top Si atom; the site: 1; the bond: to *SiH (a chain bond); the atom's end groups: Br; the atom's bonds to the solid: 3)", "what_changes": "the etchant", "here": "HCl"}, {"series": "A molecule breaks one of a surface atom's bonds (the etchant: HCl; the proton's relay: none; the surface: Si(110), with one H on each top Si atom; the site: 1; the bond: to *SiH (a chain bond); the atom's bonds to the solid: 3)", "what_changes": "the atom's end groups", "here": "Br"}, {"series": "A molecule breaks one of a surface atom's bonds (the etchant: HCl; the proton's relay: none; the atom's end groups: Br; the atom's bonds to the solid: 3; the kind of bond: one to the solid)", "what_changes": "the surface and its site", "here": "Si(110), with one H on each top Si atom; site 1; (*Si)(*SiH)₂SiBr; bond to *SiH (a chain bond)"}], "method": {"slab": "The slab was cut from the bulk crystal, with 5 atomic layers and an H-capped back. The lowest layer and its H are held. For this record DFT relaxed all but the 24 held atoms of the slab's 84 (Si₆₀H₂₃Br), in a periodic cell of 11.53 by 10.87 Å at 90° (1.25 nm²) that is 27.5 Å high. The cell's sides and the held atoms' places were set beforehand, with our DFT code, another plane-wave PAW code.", "dft": "Plane-wave PAW DFT in VASP 6.6.1, with a cutoff of 500 eV, a 2×2 mesh of k-points shifted from Γ by 0.5 and 0.5 of a step, Gaussian smearing of 0.01 eV and a dipole correction. Each gas is one molecule in a box, at the same cutoff. The PAW datasets are VASP's Br_GW, Cl_h, H_GW and Si, whose projectors are applied in real space on slabs. Structures were converged on r²SCAN+rVV10's own forces, to 0.03 eV/Å unless a doubt says otherwise, by our optimiser, in which a learned potential only chooses the next point. Each energy is then a single point from a fresh start, with its total moment held at a whole number. Where a closed shell on a slab had orbitals that polarise easily, or a narrow gap, a start with opposed moments was tried too, and a triplet if that won, if the gap was narrow or, in r²SCAN+rVV10, if one atom had filled and empty levels close together. A molecule with a small gap was tried at other total moments. Other methods began from r²SCAN+rVV10's moments, and on a slab kept an open shell's total. The lowest state is given, and that search can miss a lower one. The values in HSE06-D3(BJ), rev-vdW-DF2 and RPBE are such single points on r²SCAN+rVV10's structures, and not those methods' own minima or saddles. RPBE has no dispersion term, so can put a state that dispersion binds, as it does a large adsorbed molecule, far too high. Short launches in RPBE start each run, seed its spins, and print the charges of r²SCAN+rVV10's orbitals, which they then hold still. Their energies and forces, of which VASP can warn, aren't used. HSE06's exact exchange is on VASP's coarser grid (PRECFOCK = Fast), which by an estimate puts about 1% of such cases off by 0.02 to 0.05 eV, or over 10% of a small value.", "search": "Paths were searched with the potential PET-MAD (PET-MAD-S 1.6, learned from r²SCAN without spin), with D3(BJ) added. From 2 choices of reacting atoms it relaxed 288 poses with the bonds half made, tried to climb from 8 of them to saddles, and drove the bonds from 30 other starts, and found 6 paths, repeats included. One of the lowest paths was then tried in DFT. A path, or another reaction altogether, may exist. Beside those counts, a second search from 25 new starts, with another learned potential, offered DFT no further path.", "zero_point_terms": "They are harmonic, from the vibrations of 12 atoms at and around the reacting bonds, with all the others held. DFT's are from central differences of 0.03 Å, which soften the turning of an X–H, so that a free H₂'s or HF's reads up to about 200i cm⁻¹. "}, "known_errors": ["Where 17 saddles from the same search were set against experiments, mostly for small molecules on silicon and metals, r²SCAN+rVV10's energy from the gas was off by 0.38 eV on average (70% of their mean size), and too low in 16. Against seven measured activation energies of eliminations from silanes, halodisilanes and germanes in the gas, r²SCAN+rVV10 with zero-point terms was off by 0.18 eV on average (8%), and missed our mark on the changes between like reactions (0.28 eV off, or about 100% of their mean size). On those molecules ωB97M-V (7%) and CCSD(T) (5%) met our marks. The highest step of one atom's removal didn't predict the measured activation energies of eight whole etches of Si and SiO₂, and missed our mark. Three of those, all by halogens or their atoms, had a stage for which no path to a stable product was found, and the other five were off by 0.8 eV on average (about 80%). These checks, and any counts of repeated searches, are from calculations in our DFT code, another code. The quickest 26 of 28 steps that were searched afresh in both codes had the same sort of outcome, though in one a search found only a part of the path. Their r²SCAN+rVV10 barriers and other energies differed by a mean 0.018 eV (under 2%), and by at most 0.05 eV but for two reaction energies (0.13 and 0.28 eV), whose searches probably found different products. The other 2 weren't compared.", "In a random 44 steps with a whole barrier, a harder search from another seed moved that by a mean 0.04 eV (3%), and lowered no highest saddle by over 0.05 eV, but in two it found only a barrier 0.3 or 0.5 eV (5 or 48%) higher. Of eight with a partial or stray path, it lowered one by 1.05 eV (75% of those barriers' mean). Of 11 with no barrier, it gave a saddle in one. ", "Energies are electronic ones, extrapolated to no smearing, with no zero-point, thermal or entropy terms and no spin–orbit coupling. They hold for this slab and coverage, and the slab's size wasn't varied for this case."], "reacting_bonds": {"mechanism_searched": "The reacting Si atom gains Cl, and the Si atom from which it parts gains H.", "where_the_product's_search_began": "directly", "bonds_to_form": ["Si49–Cl85", "Si58–H86"], "bonds_to_break": ["Cl85–H86", "Si49–Si58"]}, "outcome": "No path for this step was found, so the barrier is unknown. The search ended thus: “It reacted in another way first.” The product is the lowest that a separate search with the potential found, relaxed by DFT.", "values": [{"quantity": "barrier", "definition": "No path was found.", "eV": null}, {"quantity": "adsorption energy", "definition": "The energy of the adsorbed complex less that of the reactants apart. It's negative where the gas binds, before it reacts. Only places near the reacting sites were searched.", "eV": {"r²SCAN+rVV10": -0.2, "HSE06-D3(BJ)": -0.24, "rev-vdW-DF2": -0.22, "RPBE": -0.01}, "agreement": "The slab's 3 methods with dispersion agree on the sign, and span 0.04 eV, or 20% of r²SCAN+rVV10's value.", "zero_point_term_to_add_eV": {"r²SCAN+rVV10": 0.03}}, {"quantity": "reaction energy", "definition": "The energy of the surface after the step less that of the reactants apart. It's negative where the step releases energy.", "eV": {"r²SCAN+rVV10": 1.05, "HSE06-D3(BJ)": 1.02, "rev-vdW-DF2": 0.99, "RPBE": 1.64}, "agreement": "The slab's 3 methods with dispersion agree on the sign, and span 0.06 eV, or 6% of r²SCAN+rVV10's value. RPBE, without dispersion, has the same sign as r²SCAN+rVV10.", "zero_point_term_to_add_eV": {"r²SCAN+rVV10": 0.06}}], "states": {"about": "All of these are r²SCAN+rVV10's, unless a key names another method. An atom's number is its place in the cell, and a bonded neighbour is any atom within about 1.3 times the sum of the covalent radii, which at a saddle can be a mere contact. Energies count from the surface before the step, with any arriving gas far away. Stiff vibrations are the harmonic ones above 1300 cm⁻¹, of the atoms around the reacting bonds alone. A slab's gap and edges are those of the whole thin slab at its k-points, surface states and underside included, so they aren't the material's own. Those points omit Γ, so they can overstate even the slab's gap, and serve only to compare states. Where a molecule has no bound empty level, its LUMO is a state of its box. The dipole is the whole cell's, and is positive where its positive end is on top. Bader's charges are left out where their basins were doubtful, and on a slab with covalent bonds between like atoms, where their signs can mislead. Hirshfeld's are on another scale, and are usually several times smaller. ", "in_order": [{"state": "the surface before the step", "is": "a minimum", "lengths_Å": {"Si49–Si58": 2.34}, "stiff_vibrations_per_cm": [2152, 2154, 2156], "bonded_neighbours_Å": {"Si49": "Br84 2.26, Si58 2.34, Si56 2.34, Si46 2.35", "Si58": "H81 1.49, Si49 2.34, Si40 2.34, Si51 2.34"}, "hirshfeld_charges_e": {"Si49": 0.08, "Si58": 0.06}, "gap_eV": {"r²SCAN+rVV10": 2.08, "HSE06-D3(BJ)": 2.51}, "band_edges_from_the_vacuum_eV": {"r²SCAN+rVV10": {"highest_filled": -5.47, "lowest_empty": -3.39}, "HSE06-D3(BJ)": {"highest_filled": -5.71, "lowest_empty": -3.2}}, "dipole_e_Å": -0.12}, {"state": "the arriving gas", "is": "a molecule of HCl", "lengths_Å": {"Cl85–H86": 1.28}, "stiff_vibrations_per_cm": [2979], "bonded_neighbours_Å": {"Cl85": "H86 1.28", "H86": "Cl85 1.28"}, "hirshfeld_charges_e": {"Cl85": -0.11, "H86": 0.11}, "homo_lumo_gap_eV": {"r²SCAN+rVV10": 7.79, "HSE06-D3(BJ)": 8.3}}, {"state": "the adsorbed complex", "is": "a minimum off the path, the lowest that was found with the gas whole, which may lie at another site", "energy_eV": -0.2, "lengths_Å": {"Cl85–H86": 1.29, "H86–Br84": 2.51, "Cl85–Br84": 3.8}, "stiff_vibrations_per_cm": [2154, 2164, 2166, 2772], "bonded_neighbours_Å": {"Br84": "Si49 2.28", "Cl85": "H86 1.29", "H86": "Cl85 1.29"}, "hirshfeld_charges_e": {"Br84": -0.03, "Cl85": -0.11, "H86": 0.06}, "gap_eV": {"r²SCAN+rVV10": 2.08, "HSE06-D3(BJ)": 2.51}, "dipole_e_Å": -0.29}, {"state": "the surface after the step", "is": "a minimum", "energy_eV": 1.05, "lengths_Å": {"Si49–Cl85": 2.1, "Si58–H86": 1.51, "Cl85–H86": 2.66, "Si49–Si58": 3.23}, "stiff_vibrations_per_cm": [1997, 2163, 2182, 2202], "bonded_neighbours_Å": {"Si49": "Cl85 2.10, Br84 2.30, Si56 2.36, Si46 2.46", "Si58": "H81 1.48, H86 1.51, Si40 2.30, Si51 2.33", "Cl85": "Si49 2.10", "H86": "Si58 1.51"}, "hirshfeld_charges_e": {"Si49": 0.18, "Si58": 0.12, "Cl85": -0.06, "H86": -0.09}, "gap_eV": {"r²SCAN+rVV10": 2.02, "HSE06-D3(BJ)": 2.45}, "band_edges_from_the_vacuum_eV": {"r²SCAN+rVV10": {"highest_filled": -5.58, "lowest_empty": -3.56}, "HSE06-D3(BJ)": {"highest_filled": -5.83, "lowest_empty": -3.37}}, "dipole_e_Å": -0.2}]}, "structures": {"about": "Positions in Å of the reacting groups and the atoms that hold them, with the vacuum along +z. The minima and saddles are r²SCAN+rVV10's. The slab is periodic in its plane, so two bonded atoms may be printed a cell apart.", "the surface before the step": "Si40 7.69 6.81 12.94; Si46 5.76 2.71 12.98; Si49 5.76 4.15 14.84; Si51 9.61 4.09 14.87; Si56 3.83 5.46 14.85; Si58 7.70 5.46 14.85; H81 7.68 6.32 16.07; Br84 5.76 3.01 16.79", "the surface after the step": "Si40 7.79 6.91 12.79; Si46 5.70 2.65 13.19; Si49 5.33 3.73 15.38; Si51 9.65 4.16 14.80; Si56 3.76 5.45 14.97; Si58 7.86 5.64 14.70; H81 7.68 6.46 15.93; Br84 4.01 2.73 16.98; Cl85 6.94 3.69 16.72; H86 6.54 4.95 14.42"}, "run_times": ["r²SCAN+rVV10 relaxation in VASP, with the learned potential PET-MAD choosing the steps (84 atoms): 558 s on 16 vCPUs (AMD EPYC).", "r²SCAN+rVV10 single point in VASP, after a rough start in RPBE, 7 runs (84 to 86 atoms): 239 to 566 s each on 32 vCPUs (AMD EPYC, Intel Xeon).", "search for the step's paths with the learned potential PET-MAD and D3(BJ), 2 runs (86 atoms): 1,920 to 1,988 s each on 16 vCPUs (AMD EPYC).", "starts for a second search with the learned potential PET-MAD and D3(BJ), 2 runs (86 atoms): 217 to 221 s each on 8 vCPUs (AMD EPYC).", "searches for saddles and their ends with a learned potential, and not DFT, 2 runs (86 atoms): 46 to 102 s each on one shared H100.", "r²SCAN+rVV10 relaxation in VASP, with the learned potential PET-MAD choosing the steps, 6 runs (84 to 86 atoms): 325 to 812 s each on 32 vCPUs (AMD EPYC, Intel Xeon).", "r²SCAN+rVV10 relaxation of a molecule in VASP, with the learned potential PET-MAD choosing the steps (2 atoms): 57 s on 8 vCPUs (AMD EPYC).", "r²SCAN+rVV10 single point of a molecule in VASP, after a rough start in RPBE (2 atoms): 91 s on 8 vCPUs (AMD EPYC).", "r²SCAN+rVV10 search for saddles and their ends in VASP, with the learned potential PET-MAD choosing the steps, 2 runs (86 atoms): 8,503 to 11,076 s each on 32 vCPUs (AMD EPYC).", "search for the lowest product with the learned potential PET-MAD and D3(BJ) (86 atoms): 228 s on 16 vCPUs (AMD EPYC).", "rev-vdW-DF2 single point of a molecule in VASP, after a rough start in RPBE (2 atoms): 48 s on 8 vCPUs (AMD EPYC).", "RPBE single point of a molecule in VASP, after a rough start in RPBE (2 atoms): 26 s on 8 vCPUs (AMD EPYC).", "HSE06-D3(BJ) single point of a molecule in VASP, after a rough start in RPBE (2 atoms): 37 s on 8 vCPUs (AMD EPYC).", "rev-vdW-DF2 single point in VASP, after a rough start in RPBE, 4 runs (84 to 86 atoms): 257 to 520 s each on 16 vCPUs (AMD EPYC).", "RPBE single point in VASP, after a rough start in RPBE, 4 runs (84 to 86 atoms): 168 to 270 s each on 16 vCPUs (AMD EPYC, Intel Xeon).", "HSE06-D3(BJ) single point in VASP, after a rough start in RPBE, 4 runs (84 to 86 atoms): 1,071 to 1,755 s each on 32 vCPUs (AMD EPYC).", "r²SCAN+rVV10 force constants by finite differences in VASP, 4 runs (84 to 86 atoms): 4,558 to 7,469 s each on 32 vCPUs (AMD EPYC, Intel Xeon).", "r²SCAN+rVV10 force constants by finite differences in VASP (2 atoms): 359 s on 8 vCPUs (AMD EPYC)."]}